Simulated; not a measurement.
{"formula": "Mg4MnSe5", "space_group": "C2/m", "property": "magnetic ordering temperature, exchange couplings and magnons", "method": {"name": "r²SCAN fit to collinear orders' energies, with a classical Monte Carlo", "program": "The DFT code and UppASD 6.0.2", "known_error": "On insulators in our tests, it came within a quarter of the measured ordering temperature for 8 of 17, and was mostly too high."}, "notes": ["These values belong to the calculated collinear order, which may well not be the real one, and another order would have others.", "The couplings are from the energies of collinear orders, with the relaxed crystal held. 14 runs were made, in cells of up to 40 atoms. The k-meshes have 12 to 36 points.", "The Curie–Weiss temperature is much rougher than an ordering temperature, and can have the wrong sign where couplings compete.", "With the same couplings, quantum spins S would have mean-field and Curie–Weiss temperatures (S + 1)/S times as large as these classical ones.", "For Cr, Mn, Fe and Ni, r²SCAN's couplings are about 1.2 to 2.2 times too strong (judging by Alaei et al., arXiv:2504.15764). Classical spins order too low, which partly hides that in the temperature.", "The remaining notes are on the crystal's structure and ground state.", "A non-collinear magnetic order, of which none was calculated, may be lower.", "r²SCAN can choose the wrong magnetic order, or give one to a crystal that really has none."], "caution": "Some of these results are doubtful; see the notes after them.", "structure": {"cell": {"a": 12.82, "b": 3.867, "c": 9.47, "beta": 119.5}, "sites": [["Mg", "4i", 0.2003, 0, 0.8001], ["Mg", "4i", 0.4003, 0, 0.6006], ["Mn", "2a", 0, 0, 0], ["Se", "2c", 0, 0, 0.5], ["Se", "4i", 0.1996, 0, 0.2994], ["Se", "4i", 0.4004, 0, 0.0995]], "relaxed_in": "r²SCAN", "starting_structure": "a calculated one from the Alexandria database"}, "values": {"neel_temperature_K": null}, "ground_state": {"method": "r²SCAN", "program": "dft", "energy_above_hull_meV_per_atom": 22, "magnetic_order": "antiferromagnetic"}, "notes_on_the_results": {"notes": ["The fit is too poor for any of the figures below to be given as a value. Such a misfit comes from couplings of more than two spins, from orbitals that are filled differently in different orders, or from longer couplings than could be fitted.", "They are fitted to E = −Σ J e·e over pairs of unit vectors, so a positive J favours parallel spins. There are 4 couplings, out to 8.6 Å, which take in those of longer bonds. The fit misses the energies by 0.55 meV per spin, where those energies span 8.0 meV per spin. The spins are Mn 5.0 μB, by the orders' net moments.", "The chief couplings in meV, each with the first atom's number of such neighbours and how their spins lie: Mn–Mn −1.10 (2 at 3.87 Å, opposed), −0.86 (4 at 6.70 Å, half opposed), −1.36 (2 at 7.73 Å, parallel), −0.49 (4 at 8.64 Å, half opposed).", "All of one atom's couplings add up to: Mn −0.52 meV. In such a sum each counts as positive where it favours this order. In the model, parallel spins lie 4.9 meV per spin above this order, with the structure held.", "Cooled in UppASD, the model ends in a spiral or canted state, 3.5 meV per spin below this order. In that state the Mn–Mn pairs at 6.70 Å that are parallel in this order have a mean cosine of −0.71, and the Mn–Mn pairs at 7.73 Å that are parallel in this order have a mean cosine of −1.00.", "In a classical Monte Carlo (UppASD) the cooled state orders at 17 K, against 25 K in mean field. That state isn't the collinear order that was calculated. The Curie–Weiss temperature is −40 K for these classical spins.", "The remaining notes are on the crystal's structure and ground state.", "Another structure of this formula, one built by analogy with a form of Zn₄MnSe₅, in space group Cm, lies 14 meV per atom below the crystal.", "Without a U, the gap in r²SCAN of a compound with moments on an open d shell can be several times too narrow."]}, "run_times": {"this_property": ["r²SCAN single point, 8 runs (spin-polarised): from 15 s (40 atoms, 12 k-points) to 29 s (40 atoms, 16 k-points) on 16 vCPUs (Intel Xeon), summing to 2.8 min.", "r²SCAN single point, 6 runs (20 atoms, 24 k-points, spin-polarised): 12 to 38 s each on 4 vCPUs, summing to 1.9 min.", "UppASD, classical Heisenberg Monte Carlo temperature scan with the model's ground state (2 spins and 12 couplings per cell, supercells of some thousands of spins): 27 s on 16 vCPUs (AMD EPYC).", "Together these used 60 vCPU-minutes."]}}